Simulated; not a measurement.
{"material": "A free film of polar orthorhombic (Pca2₁) ZrO2 with (101) faces, 8 layers of cations thick, at its crystal's own lattice, with 2 × (H2O taken up) on each face of the cell, with 1 × (H⁺ taken off on the polarisation's positive face and H⁺ added on its negative one) in the cell", "series": ["A free film of polar orthorhombic (Pca2₁) ZrO2 with (101) faces, 8 layers of cations thick, at its crystal's own lattice, with n × (H2O taken up) on each face of the cell, with 1 × (H⁺ taken off on the polarisation's positive face and H⁺ added on its negative one) in the cell. What changes is the number n.", "A free film of polar orthorhombic (Pca2₁) ZrO2 with (101) faces, 8 layers of cations thick, at its crystal's own lattice, with 2 × (H2O taken up) on each face of the cell. What changes is what cancels the polarisation's bound charge.", "A free film of a compound in the phase polar orthorhombic (Pca2₁) with (101) faces, 8 layers of cations thick, at its crystal's own lattice, with 2 × (H2O taken up) on each face of the cell, with 1 × (H⁺ taken off on the polarisation's positive face and H⁺ added on its negative one) in the cell. What changes is the compound."], "method": "Plane-wave PAW DFT in VASP 6.6.1, with static nuclei and a 600 eV cutoff, on a neutral periodic film of Zr16O36H8 with 14 Å of vacuum and a dipole correction. It was cut from the crystal's r²SCAN+rVV10 structure (indexed on a cell of 5.273, 5.062 and 5.085 Å at 90.0°, 90.0° and 90.0°), with a face of 5.062 × 7.325 Å at 90.0°. Energies are on a 2×1 k-mesh that is shifted off Γ. Levels are on a 2×2 one with Γ, which can miss a band's edge, and so are HSE06's energies, as differences from r²SCAN+rVV10's. One-shot HSE06 is HSE06's energy and levels on r²SCAN+rVV10's orbitals, without self-consistency. There is no vibrational energy, substrate or electrode. The learned potential PET-MAD, with an electrostatic term of ours, relaxed 1547 arrangements of a face on 2 cuts of the crystal, with the inside held, and then 64 whole films. With its steps, r²SCAN+rVV10 relaxed 4 structures, and this is the lowest that keeps the phase. The others ended +0.02, +0.02 and +0.19 eV from it. No larger cell was searched, and no other phase unless the film fell into it. Every atom was free, with no symmetry. The other functionals' values are single points on that structure and on its crystal's. By our own marks, a film keeps its phase if at most a twentieth of its middle layers' bonds break, as few are new, and as vectors they lie within 0.35 Å of the crystal's on average. A bond that moves by over 1.2 Å counts as broken.", "known_errors": ["We have no measured energy for this sort of ending.", "The crystals' ionisation energies in HSE06, one-shot or self-consistent, against 9 from photoemission on oxides and GaN: 7% off on average (our mark is 10%), and 3 are too large in size; the changes between them are 71% off (mark 50%), and 24 of 27 go the right way. This missed our marks.", "A search with twice the effort, from another seed, found a lower form, by over 0.02 J/m², in 3 of 34 films with an ending or moved ions that keep their phase. The largest gain was 0.09 J/m², or 8% of their mean surface energy.", "The records give the forms so found, but a film with no such start may have missed as much.", "With hydrogen on the faces, the levels depend on which of several nearly tied arrangements is lowest. In 33 of our first 94 watered films with several forms, those within 0.1 eV of each other differed by over 0.5 eV in the vacuum's step, and by up to 1.9 eV, or 30% of an ionisation energy.", "In PBEsol, Quantum ESPRESSO's energies for each area differ from VASP's by 1.1% on average, in 82 of our bare films.", "On average over the 319 of our bare ZrO2 films that had both, one-shot HSE06 differs from self-consistent HSE06 by 0.2% in the energy for each area, +0.05 eV (+0.6%) in the ionisation energy and +0.12 eV (+2.4%) in the gap."], "doubts": ["Some of these results are doubtful; see the notes after them."], "thickness_at_the_crystal's_density_nm": 1.46, "r²SCAN+rVV10_phase": "Of the 81 bonds that its middle has as cut, it has broken 0, and it has made 0 new. As vectors they lie 0.05 Å from the crystal's. The coordination there is 6.8. So it keeps its phase.", "energies": {"about": "The film's energy over that of its crystal and the gases, for the area of its two faces, so it's their mean. The cell takes up 4 H2O, as free molecules at 0 K.", "surface_energy_J_per_m2": {"r²SCAN+rVV10": 0.337, "r²SCAN": 0.215, "PBEsol": 0.193, "LDA": 0.13, "one-shot HSE06": 0.231, "spread_as_percent_of_the_main_value": 61}, "the_compound's_usual_phase": "monoclinic (P2₁/c)", "the_film's_energy_over_that_phase's_crystal_and_the_gases_meV_per_cation": {"r²SCAN+rVV10": 132.2, "r²SCAN": 112.2, "PBEsol": 108.2, "LDA": 77.7, "one-shot HSE06": 129.1}, "its_own_crystal's_part_of_that_meV_per_cation": {"r²SCAN+rVV10": 34.8, "r²SCAN": 50.0, "PBEsol": 52.3, "LDA": 40.1, "one-shot HSE06": 62.4}, "coverage": "5.39 × (H2O taken up) per nm²", "energy_of_the_change_from_the_bare_film_eV": {"for": "the whole cell", "r²SCAN+rVV10": -8.361, "r²SCAN": -7.804, "PBEsol": -7.363, "LDA": -8.762, "one-shot HSE06": -7.172, "methods_agree_on_the_sign": "yes"}}, "r²SCAN+rVV10_stress": {"about": "The film's stress beyond its crystal's, as the mean of its two faces. It's positive where a face would shrink, and x is along the cell's first axis.", "surface_stress_N_per_m": {"xx": 0.39, "yy": 1.66, "xy": -0.33}}, "r²SCAN+rVV10_polarisation": {"the_crystal's_bound_charge_by_formal_charges": "0.91 e on each face of the cell (39 μC/cm²), positive on the bottom", "opposite_charge_of_the_moved_ions_e": 1, "cations'_mean_shift_against_the_anions_along_x_y_and_the_normal_A": {"in_the_crystal": [0.0, -0.201, -0.208], "in_the_film's_middle": [0.007, -0.204, -0.222]}, "about_that_shift": "The film's is the crystal's, plus the mean change in each middle cation's offset from the centre of the 8 anions that are its nearest in the unstrained crystal.", "that_shift_in_the_middle_along_the_crystal's_as_percent_of_it": 104}, "levels_eV": {"the_top's_vacuum_over_the_bottom's": {"r²SCAN+rVV10": -1.01, "r²SCAN": -1.01, "PBEsol": -0.92, "LDA": -0.91}, "about_the_edges": "Against the vacuum beside each face. The film's own edges are its last filled and first empty levels, wherever in the film they lie. The crystal's edges are those of the bulk, placed by the mean potential at the middle layers' cations, so they leave out surface states and confinement.", "the_film's_own_edges": {"r²SCAN+rVV10": {"top": {"ionisation_energy": 5.63, "electron_affinity": 1.29}, "bottom": {"ionisation_energy": 6.65, "electron_affinity": 2.3}, "gap": 4.35}, "one-shot HSE06": {"top": {"ionisation_energy": 6.39, "electron_affinity": 0.83}, "bottom": {"ionisation_energy": 7.4, "electron_affinity": 1.84}, "gap": 5.56}}, "the_crystal's_edges": {"r²SCAN+rVV10": {"top": {"ionisation_energy": 5.67, "electron_affinity": 1.29}, "bottom": {"ionisation_energy": 6.69, "electron_affinity": 2.3}, "gap": 4.38}, "one-shot HSE06": {"top": {"ionisation_energy": 6.42, "electron_affinity": 0.81}, "bottom": {"ionisation_energy": 7.43, "electron_affinity": 1.83}, "gap": 5.6}}, "change_in_the_crystal's_ionisation_energy_from_the_bare_film_as_the_faces'_mean": {"r²SCAN+rVV10": -0.61, "one-shot HSE06": -0.61, "methods_agree_on_the_sign": "yes"}}, "r²SCAN+rVV10_structure": {"about": "Coordinations are Hoppe's effective ones, with their weighted bond lengths. An anion's charge is Bader's, with its hydrogens'. A face's anions are those down to 1.2 Å under its outer layer of cations.", "space_group_within_0.05_A": "P1", "its_cut_leaves_two_like_faces": false, "the_crystal": {"coordination": 6.8, "bond_A": 2.148, "bader_charge_e": 2.68, "anions": ["4 O on 3 cations at 2.12 Å, -1.33 e", "4 O on 4 cations at 2.19 Å, -1.35 e"]}, "layers_of_cations_from_the_top": {"coordination": [6.2, 6.9, 6.7, 6.8, 6.7, 6.8, 6.6, 5.3], "bond_A": [2.131, 2.151, 2.148, 2.149, 2.148, 2.149, 2.15, 2.076], "bader_charge_e": [2.67, 2.69, 2.68, 2.68, 2.68, 2.68, 2.68, 2.66]}, "spacings_between_them_A": [1.785, 1.841, 1.82, 1.843, 1.802, 1.885, 1.73], "their_changes_from_the_crystal's_percent": [-2.4, 0.6, -0.5, 0.7, -1.6, 3.0, -5.5], "each_face's_anions_and_any_foreign_ones_inside": {"top": ["3 O on 3 cations at 2.13 Å, -1.32 e", "1 OH on 1 cation at 2.10 Å, -0.70 e", "2 OH on 2 cations at 2.21 Å, -0.71 e", "1 OH2 on 1 cation at 2.29 Å, +0.02 e"], "bottom": ["1 O on 2 cations at 1.99 Å, -1.26 e", "2 O on 3 cations at 2.12 Å, -1.33 e", "2 OH on 1 cation at 1.98 Å, -0.67 e", "1 OH on 3 cations at 2.33 Å, -0.72 e"]}, "cell_A": [[5.062, 0.0, 0.0], [0.0, 7.325, 0.0], [0.0, 0.0, 32.2]], "fractional_positions": {"H": "0.8915 0.2577 0.7819; 0.7952 0.7508 0.7818; 0.7208 0.5434 0.7693; 0.1119 0.9734 0.7300; 0.1003 0.5352 0.7272; 0.6754 0.8285 0.2793; 0.8875 0.1941 0.2603; 0.3650 0.6095 0.2181", "O": "0.6717 0.6772 0.7663; 0.8092 0.3365 0.7619; 0.9204 0.9749 0.7316; 0.0761 0.6088 0.7026; 0.4697 0.9981 0.7007; 0.5627 0.4834 0.6989; 0.0642 0.2335 0.6725; 0.9227 0.8508 0.6468; 0.4448 0.7394 0.6459; 0.5263 0.2472 0.6420; 0.9306 0.4912 0.6149; 0.5410 0.9905 0.5902; 0.0686 0.1105 0.5884; 0.4642 0.5093 0.5868; 0.0730 0.7512 0.5586; 0.4597 0.2494 0.5338; 0.9286 0.3733 0.5312; 0.5399 0.7663 0.5297; 0.9290 0.0097 0.5013; 0.5394 0.5074 0.4769; 0.0740 0.6353 0.4753; 0.4626 0.0259 0.4730; 0.0749 0.2692 0.4455; 0.4596 0.7680 0.4203; 0.9279 0.8928 0.4172; 0.5367 0.2847 0.4153; 0.9167 0.5334 0.3913; 0.5326 0.0225 0.3629; 0.0599 0.1564 0.3616; 0.4496 0.5470 0.3596; 0.0686 0.7963 0.3298; 0.8941 0.4588 0.3098; 0.4342 0.2844 0.3053; 0.5338 0.8063 0.2990; 0.9556 0.0807 0.2710; 0.2500 0.5769 0.2405", "Zr": "0.7267 0.2221 0.7036; 0.7077 0.7544 0.6978; 0.2742 0.4747 0.6491; 0.2669 0.0060 0.6414; 0.7345 0.7326 0.5918; 0.7341 0.2654 0.5844; 0.2684 0.9905 0.5349; 0.2682 0.5232 0.5282; 0.7330 0.2507 0.4777; 0.7338 0.7819 0.4709; 0.2651 0.5101 0.4219; 0.2680 0.0420 0.4149; 0.7355 0.7628 0.3647; 0.7171 0.3066 0.3549; 0.2502 0.0371 0.3111; 0.2498 0.5482 0.3011"}}, "notes_on_the_results": {"doubts": ["The bare film that its change counts from is only metastable, 0.24 J/m² over one that has left the phase, in r²SCAN+rVV10."]}, "run_times": ["a crystal's r²SCAN+rVV10 relaxation in VASP, with steps from PET-MAD, 2 runs (12 atoms): 274 to 1,361 s each on 16 vCPUs (AMD EPYC).", "a search of the faces with the learned potential PET-MAD, 6 runs (48 to 60 atoms): 233 to 724 s each on 16 vCPUs (AMD EPYC, Intel Xeon).", "a film's r²SCAN+rVV10 relaxation in VASP, with steps from PET-MAD, 13 runs (48 to 60 atoms): 327 to 2,246 s each on 16 vCPUs (AMD EPYC, Intel Xeon).", "relaxations with the learned potential PET-MAD, 6 runs (48 to 60 atoms): 28 to 98 s each on 8 vCPUs (AMD EPYC, Intel Xeon).", "a film's single points in VASP, in r²SCAN+rVV10, r²SCAN, PBEsol and the LDA, with Bader's charges by critic2, 2 runs (48 to 60 atoms): 730 to 1,001 s each on 16 vCPUs (AMD EPYC).", "a film's one-shot HSE06 single point in VASP, after one in r²SCAN+rVV10, 2 runs (48 to 60 atoms): 849 to 880 s each on 16 vCPUs (AMD EPYC).", "a crystal's single points in VASP, in r²SCAN+rVV10, r²SCAN, PBEsol and the LDA, with Bader's charges by critic2 (12 atoms): 180 s on 8 vCPUs (AMD EPYC).", "a crystal's one-shot HSE06 single point in VASP, after one in r²SCAN+rVV10, 3 runs (12 atoms): 143 to 197 s each on 8 vCPUs (AMD EPYC, Intel Xeon).", "a crystal's single points in VASP, in r²SCAN+rVV10, r²SCAN, PBEsol and the LDA, with Bader's charges by critic2, 2 runs (12 atoms): 179 to 240 s each on 16 vCPUs (AMD EPYC).", "a film's HSE06 single point in VASP, after one in r²SCAN+rVV10 (48 atoms): 4,817 s on 32 vCPUs (Intel Xeon).", "a crystal's HSE06 single point in VASP, after one in r²SCAN+rVV10 (12 atoms): 1,358 s on 32 vCPUs (AMD EPYC).", "a molecule's r²SCAN+rVV10 relaxation in VASP, and its single points in the other functionals (3 atoms): 457 s on 16 vCPUs (AMD EPYC)."]}